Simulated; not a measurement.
{"material": "amorphous Hf₀.₇Y₀.₃O₁.₁₃N₀.₄₈ on monolayer WSe₂", "family": "amorphous insulators on monolayer channels", "design": {"channel": "WSe2", "host": "Hf", "guest": "Y", "share": 0.3, "nitrogen": 0.3}, "what": "one periodic stack of amorphous Hf₀.₇Y₀.₃O₁.₁₃N₀.₄₈ and monolayer WSe₂, with two interfaces", "formula": "Hf33W12Y14H8N24O55Se24", "method": "A stack is periodic, with one perfect trigonal prismatic sheet of 12 formula units between the two faces of a film of the insulator. The film was melted and quenched alone by the learned potential PET-MAD, with every mass set to 25 u, and four hydrogens on each face, which extra anions balance (two H₂O in an oxide). Restraints kept it within 21 Å, the anions apart, and each hydrogen on an anion near its face. That potential, with D3's dispersion, laid the sheet on the film and set the stack's height. Then r²SCAN+rVV10 relaxed its atoms for up to about eight steps at Γ, and r²SCAN at one other k-point lined up the sheet and the film's middle by the potentials at their atoms. The insulator's edges are medians over 6 cells of the glass alone, which PET-MAD quenched and r²SCAN relaxed. They are from PBE0 with 1/ε∞ of exact exchange, in one snapshot of PET-MAD's zero-point and 300 K vibrations. The sheet is cut from the 2H crystal, as r²SCAN+rVV10 relaxes that. Its edges are the free sheet's in HSE06, each moved as spin–orbit coupling moves r²SCAN's. The code is our DFT code, but for the crystal, the spin–orbit shifts and the glass's ε∞, which are VASP's.", "check_against_measurements": {"summary": "This method failed its check, against 20 barriers for holes by photoemission on MoS₂ and WS₂ of one or more layers. A change of insulator was 1.31 eV off (root mean square), where 0.5 was allowed and predicting no change gives 1.28. The values were 1.0 eV off, and the worst, one each of TiO₂ and ZnO, 2.5 eV. Three changes of channel on silica were 0.95 eV off, against 0.57. Six conduction edges by internal photoemission were from 0.4 eV too low to 1.4 eV too high. These figures are from before hydrogen was tethered to the anions in the melt. The channel's gap, which the barrier for electrons subtracts, is unchecked, as are the density, the permittivity and the bonds.", "properties": {}}, "caveats": ["The barriers rest on the dipoles of the film's faces, which the potential and the assumed amount of hydrogen set, and the standard errors leave that out. The potential feels no long-range field, and nothing keeps a film unpolarised. So a stack's barriers are for the film's middle, between faces whose own can differ by 2 eV. An insulator that is grown on a sheet may meet it quite differently, and its screening of the sheet's gap isn't included.", "A stack has a gap if r²SCAN gives it over 0.3 eV at its one k-point. The others are averaged in, and the mean is unsound if they are the majority.", "By our own rule, a cell is partly crystallised if its cations' strongest Bragg peak is over half a perfect crystal's. Glassy ones have 0.15 to 0.4 of it, and some lie between.", "The hybrid's gaps of these glasses can miss those of real films by about 2 eV either way. Silica's is 9.9 eV against a measured 8.9 (Afanas'ev and Stesmans, 2000).", "The quick quench leaves defects in some films, such as molecules of water, or silicon with under four anions."], "this_stack": {"electron_barrier_ev": 1.069, "hole_barrier_ev": 1.391, "r2scan_gap_at_one_k_point_ev": 2.141}, "mean_of_all_stacks": {"electron_barrier_ev": 1.476, "hole_barrier_ev": 0.987, "percent_with_a_gap": 100.0}, "partly_crystallised": false, "strongest_bragg_peak_of_the_cations": 0.339, "closest_pair_across_without_hydrogen": {"atoms": "Se–O", "angstrom": 2.98}, "hydrogens_on_no_anion": 0, "oxygens_with_two_or_more_hydrogens": 0, "quench_ps": 14.1, "structure_from_learned_potential": {"lattice_angstrom": [[11.424, 0.0, 0.0], [-5.712, 9.894, 0.0], [0.0, 0.0, 24.322]], "sites_fractional": [["W", 0.1854, 0.6735, 0.0595], ["Se", 0.8524, 0.3408, 0.9903], ["Se", 0.851, 0.3397, 0.1273], ["W", 0.3514, 0.0067, 0.0584], ["Se", 0.0188, 0.6728, 0.991], ["Se", 0.0171, 0.6718, 0.1273], ["W", 0.1855, 0.1733, 0.0576], ["Se", 0.8514, 0.8394, 0.99], ["Se", 0.851, 0.841, 0.1267], ["W", 0.3509, 0.507, 0.0583], ["Se", 0.0184, 0.1732, 0.9902], ["Se", 0.0188, 0.1713, 0.1259], ["W", 0.5176, 0.841, 0.059], ["Se", 0.1836, 0.5068, 0.9903], ["Se", 0.1846, 0.506, 0.1279], ["W", 0.5201, 0.3416, 0.0574], ["Se", 0.1837, 0.0043, 0.9903], ["Se", 0.1856, 0.0086, 0.1262], ["W", 0.6852, 0.6732, 0.0586], ["Se", 0.3521, 0.3422, 0.9899], ["Se", 0.3529, 0.3399, 0.1251], ["W", 0.8506, 0.006, 0.0581], ["Se", 0.5178, 0.6742, 0.9904], ["Se", 0.5174, 0.673, 0.1263], ["W", 0.6852, 0.1737, 0.0583], ["Se", 0.3503, 0.8388, 0.9906], ["Se", 0.3515, 0.8418, 0.1279], ["W", 0.8503, 0.5062, 0.059], ["Se", 0.5179, 0.1727, 0.9895], ["Se", 0.5193, 0.1747, 0.1256], ["W", 0.0173, 0.8396, 0.0589], ["Se", 0.6864, 0.5081, 0.9894], ["Se", 0.6842, 0.5063, 0.1271], ["W", 0.0179, 0.3394, 0.0591], ["Se", 0.6839, 0.0065, 0.9898], ["Se", 0.6856, 0.0077, 0.1268], ["Hf", 0.5655, 0.9418, 0.7436], ["N", 0.816, 0.8762, 0.47], ["O", 0.592, 0.602, 0.4569], ["O", 0.9228, 0.1891, 0.4572], ["O", 0.7824, 0.7087, 0.6506], ["Hf", 0.5936, 0.8612, 0.336], ["O", 0.1882, 0.9343, 0.8015], ["O", 0.4192, 0.9971, 0.7426], ["O", 0.3224, 0.8685, 0.6224], ["O", 0.4179, 0.6709, 0.6577], ["Y", 0.4331, 0.4605, 0.4024], ["Hf", 0.2905, 0.9424, 0.5482], ["O", 0.4522, 0.6224, 0.3448], ["Hf", 0.7699, 0.7036, 0.4163], ["O", 0.2841, 0.1808, 0.8867], ["Hf", 0.2788, 0.6182, 0.7279], ["N", 0.2129, 0.4474, 0.4321], ["N", 0.1154, 0.0784, 0.4378], ["Hf", 0.9728, 0.7331, 0.6108], ["Hf", 0.777, 0.4618, 0.3507], ["Y", 0.7068, 0.2769, 0.7486], ["N", 0.5053, 0.2725, 0.7887], ["Hf", 0.0826, 0.7317, 0.3994], ["N", 0.9587, 0.734, 0.4588], ["O", 0.4631, 0.2845, 0.4567], ["Hf", 0.6754, 0.6641, 0.2869], ["O", 0.7841, 0.301, 0.3938], ["O", 0.402, 0.9847, 0.8622], ["Y", 0.1281, 0.2566, 0.4929], ["O", 0.6464, 0.5427, 0.3559], ["O", 0.2732, 0.3, 0.2429], ["Hf", 0.4507, 0.9168, 0.4376], ["N", 0.903, 0.2645, 0.6931], ["O", 0.7067, 0.8925, 0.7123], ["O", 0.0061, 0.2935, 0.2322], ["N", 0.6269, 0.0897, 0.4942], ["O", 0.8067, 0.6426, 0.5575], ["O", 0.2053, 0.4416, 0.307], ["Hf", 0.002, 0.3675, 0.4095], ["Y", 0.3683, 0.5562, 0.2439], ["N", 0.5968, 0.031, 0.6542], ["O", 0.1634, 0.4783, 0.6644], ["Hf", 0.4231, 0.0492, 0.6648], ["O", 0.8635, 0.7468, 0.7614], ["O", 0.5268, 0.4876, 0.2528], ["Hf", 0.3954, 0.2949, 0.7181], ["Y", 0.1464, 0.1126, 0.6146], ["Hf", 0.4275, 0.2938, 0.2787], ["Hf", 0.6441, 0.1658, 0.5704], ["N", 0.2474, 0.668, 0.2727], ["N", 0.776, 0.8187, 0.3488], ["Hf", 0.6253, 0.2426, 0.4472], ["Hf", 0.79, 0.0236, 0.5139], ["Y", 0.0513, 0.4826, 0.827], ["N", 0.6944, 0.3553, 0.5442], ["N", 0.1693, 0.9056, 0.3533], ["O", 0.9122, 0.67, 0.349], ["O", 0.2885, 0.9723, 0.4658], ["O", 0.8345, 0.185, 0.5826], ["Hf", 0.463, 0.3039, 0.5399], ["O", 0.3782, 0.8337, 0.5219], ["Hf", 0.2775, 0.082, 0.4012], ["Y", 0.9805, 0.4109, 0.6191], ["O", 0.0018, 0.2441, 0.3521], ["O", 0.1174, 0.8528, 0.2423], ["Hf", 0.8194, 0.0808, 0.6586], ["O", 0.9822, 0.0693, 0.5441], ["Hf", 0.0094, 0.9275, 0.4933], ["Hf", 0.474, 0.8203, 0.5984], ["O", 0.8275, 0.3669, 0.2923], ["O", 0.1583, 0.4169, 0.5599], ["Y", 0.3182, 0.8891, 0.2805], ["N", 0.5772, 0.7623, 0.2578], ["Hf", 0.6616, 0.1674, 0.3242], ["N", 0.5074, 0.0976, 0.3904], ["N", 0.422, 0.7651, 0.7781], ["O", 0.1809, 0.6692, 0.8687], ["Hf", 0.3492, 0.1049, 0.8304], ["Y", 0.6323, 0.6855, 0.5388], ["O", 0.0517, 0.8113, 0.6835], ["Y", 0.9093, 0.0385, 0.3853], ["Hf", 0.9597, 0.6387, 0.7359], ["O", 0.866, 0.4697, 0.7827], ["O", 0.4128, 0.6435, 0.5514], ["O", 0.5798, 0.859, 0.4232], ["O", 0.7405, 0.0528, 0.3483], ["O", 0.8871, 0.535, 0.6637], ["Hf", 0.7031, 0.7152, 0.719], ["Hf", 0.9891, 0.8536, 0.3004], ["N", 0.5059, 0.4733, 0.5831], ["O", 0.5655, 0.513, 0.7123], ["N", 0.5549, 0.0118, 0.2703], ["O", 0.844, 0.7255, 0.2484], ["O", 0.4045, 0.8347, 0.3533], ["N", 0.4353, 0.1246, 0.5772], ["O", 0.1911, 0.4468, 0.7713], ["Y", 0.6687, 0.48, 0.635], ["Hf", 0.1073, 0.2878, 0.7143], ["Y", 0.2197, 0.5943, 0.5022], ["Hf", 0.8658, 0.5384, 0.5053], ["N", 0.9509, 0.2793, 0.8643], ["Hf", 0.2834, 0.813, 0.8175], ["Hf", 0.3278, 0.4842, 0.6108], ["O", 0.3368, 0.2582, 0.3525], ["O", 0.5973, 0.3126, 0.3179], ["O", 0.0243, 0.6086, 0.5682], ["N", 0.0996, 0.9071, 0.5677], ["Hf", 0.1, 0.2424, 0.2825], ["N", 0.998, 0.084, 0.6803], ["O", 0.2741, 0.0935, 0.6834], ["O", 0.2177, 0.2062, 0.7643], ["N", 0.1432, 0.6682, 0.7549], ["O", 0.995, 0.482, 0.475], ["O", 0.7493, 0.4767, 0.4355], ["O", 0.0476, 0.5416, 0.3618], ["O", 0.6864, 0.1011, 0.7837], ["O", 0.2688, 0.24, 0.5456], ["Y", 0.0341, 0.4789, 0.2623], ["O", 0.247, 0.7216, 0.4278], ["O", 0.5528, 0.2696, 0.677], ["Y", 0.081, 0.9799, 0.7389], ["O", 0.3888, 0.1164, 0.2447], ["O", 0.0209, 0.0407, 0.303], ["Hf", 0.2717, 0.6206, 0.3539], ["N", 0.271, 0.3251, 0.6638], ["N", 0.6667, 0.8911, 0.572], ["H", 0.6173, 0.8223, 0.224], ["H", 0.0772, 0.8109, 0.2075], ["H", 0.595, 0.0046, 0.2338], ["H", 0.4718, 0.1127, 0.2388], ["H", 0.2404, 0.2301, 0.8752], ["H", 0.9853, 0.2462, 0.8958], ["H", 0.861, 0.1987, 0.8529], ["H", 0.5377, 0.3542, 0.8145]]}, "structure_after_r2scan": {"lattice_angstrom": [[11.424, 0.0, 0.0], [-5.712, 9.894, 0.0], [0.0, 0.0, 24.322]], "sites_fractional": [["W", 0.2361, 0.6761, 0.0554], ["Se", 0.9031, 0.3428, 0.9857], ["Se", 0.9007, 0.3422, 0.1231], ["W", 0.4019, 0.0083, 0.0545], ["Se", 0.0699, 0.6767, 0.9867], ["Se", 0.0675, 0.6738, 0.1239], ["W", 0.236, 0.1757, 0.0543], ["Se", 0.9029, 0.8424, 0.986], ["Se", 0.9018, 0.8433, 0.1234], ["W", 0.4028, 0.508, 0.055], ["Se", 0.0691, 0.1761, 0.986], ["Se", 0.0691, 0.1744, 0.1234], ["W", 0.568, 0.8422, 0.055], ["Se", 0.2355, 0.509, 0.9868], ["Se", 0.2357, 0.5083, 0.1241], ["W", 0.5698, 0.3427, 0.054], ["Se", 0.235, 0.0076, 0.9862], ["Se", 0.2362, 0.0102, 0.1232], ["W", 0.7361, 0.6756, 0.0548], ["Se", 0.4027, 0.343, 0.9857], ["Se", 0.4038, 0.3407, 0.1229], ["W", 0.9022, 0.0091, 0.0545], ["Se", 0.5685, 0.6755, 0.9863], ["Se", 0.5693, 0.6754, 0.1234], ["W", 0.7353, 0.1755, 0.0542], ["Se", 0.401, 0.8411, 0.9859], ["Se", 0.4022, 0.8432, 0.1243], ["W", 0.9016, 0.5089, 0.0545], ["Se", 0.568, 0.1747, 0.9853], ["Se", 0.5697, 0.176, 0.1228], ["W", 0.0688, 0.8426, 0.0553], ["Se", 0.7361, 0.5099, 0.9855], ["Se", 0.7352, 0.5085, 0.1235], ["W", 0.0682, 0.3413, 0.0553], ["Se", 0.7346, 0.008, 0.9858], ["Se", 0.7358, 0.0097, 0.1234], ["Hf", 0.5524, 0.9523, 0.7469], ["N", 0.803, 0.8768, 0.4709], ["O", 0.5777, 0.6004, 0.4584], ["O", 0.9111, 0.1911, 0.458], ["O", 0.7653, 0.7115, 0.6508], ["Hf", 0.5767, 0.8612, 0.3369], ["O", 0.166, 0.9183, 0.8002], ["O", 0.4287, 0.041, 0.7471], ["O", 0.3096, 0.8722, 0.6259], ["O", 0.4232, 0.6781, 0.6624], ["Y", 0.4228, 0.4583, 0.4024], ["Hf", 0.2751, 0.9423, 0.5512], ["O", 0.4449, 0.6281, 0.3471], ["Hf", 0.7565, 0.7039, 0.418], ["O", 0.2581, 0.1665, 0.8853], ["Hf", 0.2638, 0.6229, 0.7281], ["N", 0.2007, 0.4487, 0.4336], ["N", 0.1013, 0.0795, 0.4384], ["Hf", 0.9555, 0.7312, 0.6116], ["Hf", 0.7611, 0.4616, 0.3515], ["Y", 0.667, 0.2752, 0.7576], ["N", 0.4845, 0.2861, 0.7937], ["Hf", 0.0684, 0.7273, 0.4011], ["N", 0.9452, 0.7351, 0.4597], ["O", 0.4456, 0.2863, 0.4562], ["Hf", 0.6668, 0.6675, 0.2872], ["O", 0.7704, 0.3015, 0.395], ["O", 0.374, 0.98, 0.8641], ["Y", 0.1169, 0.2579, 0.495], ["O", 0.6344, 0.5462, 0.3569], ["O", 0.2679, 0.3054, 0.2396], ["Hf", 0.4375, 0.9175, 0.4409], ["N", 0.904, 0.2672, 0.6962], ["O", 0.6907, 0.8984, 0.7167], ["O", 0.0079, 0.297, 0.2325], ["N", 0.6124, 0.0902, 0.4941], ["O", 0.7884, 0.6393, 0.5583], ["O", 0.2044, 0.4425, 0.31], ["Hf", 0.9895, 0.3671, 0.4115], ["Y", 0.3585, 0.5563, 0.2455], ["N", 0.5804, 0.0285, 0.6571], ["O", 0.1643, 0.5173, 0.6586], ["Hf", 0.4106, 0.0571, 0.6659], ["O", 0.8423, 0.7438, 0.7607], ["O", 0.5187, 0.4883, 0.2553], ["Hf", 0.3762, 0.2953, 0.7196], ["Y", 0.1246, 0.114, 0.6179], ["Hf", 0.4172, 0.2925, 0.277], ["Hf", 0.6315, 0.1661, 0.57], ["N", 0.2369, 0.666, 0.2746], ["N", 0.774, 0.8218, 0.3491], ["Hf", 0.6114, 0.2444, 0.4477], ["Hf", 0.7759, 0.0215, 0.514], ["Y", 0.0331, 0.4728, 0.8237], ["N", 0.6741, 0.3519, 0.5415], ["N", 0.1572, 0.902, 0.3553], ["O", 0.9024, 0.6671, 0.3492], ["O", 0.2742, 0.9757, 0.4687], ["O", 0.8195, 0.1879, 0.5864], ["Hf", 0.4476, 0.3028, 0.5404], ["O", 0.3646, 0.8358, 0.5252], ["Hf", 0.2644, 0.0822, 0.4023], ["Y", 0.9706, 0.4128, 0.6229], ["O", 0.9879, 0.2502, 0.3501], ["O", 0.1077, 0.8582, 0.2433], ["Hf", 0.805, 0.0834, 0.662], ["O", 0.9666, 0.0699, 0.5449], ["Hf", 0.9975, 0.9287, 0.4948], ["Hf", 0.4626, 0.8232, 0.6037], ["O", 0.8114, 0.3633, 0.2935], ["O", 0.1447, 0.412, 0.5619], ["Y", 0.3047, 0.8876, 0.2825], ["N", 0.566, 0.763, 0.2586], ["Hf", 0.6503, 0.1683, 0.3255], ["N", 0.4923, 0.0973, 0.3918], ["N", 0.3999, 0.7782, 0.7787], ["O", 0.1608, 0.6474, 0.8717], ["Hf", 0.3253, 0.0979, 0.8262], ["Y", 0.613, 0.6841, 0.5403], ["O", 0.0343, 0.8007, 0.6849], ["Y", 0.8996, 0.0431, 0.385], ["Hf", 0.9361, 0.6299, 0.7374], ["O", 0.844, 0.4637, 0.7861], ["O", 0.395, 0.644, 0.5566], ["O", 0.5627, 0.8558, 0.4252], ["O", 0.7236, 0.0509, 0.3529], ["O", 0.8661, 0.5287, 0.6647], ["Hf", 0.6822, 0.7179, 0.7184], ["Hf", 0.9772, 0.8546, 0.3024], ["N", 0.4861, 0.4693, 0.5845], ["O", 0.5479, 0.515, 0.7123], ["N", 0.5437, 0.006, 0.2736], ["O", 0.8346, 0.7283, 0.2489], ["O", 0.3893, 0.8342, 0.3555], ["N", 0.4246, 0.1254, 0.579], ["O", 0.1901, 0.4553, 0.7712], ["Y", 0.6512, 0.4813, 0.6369], ["Hf", 0.0794, 0.2686, 0.7287], ["Y", 0.205, 0.5951, 0.506], ["Hf", 0.8507, 0.5386, 0.5064], ["N", 0.9646, 0.2469, 0.8317], ["Hf", 0.2561, 0.8013, 0.8234], ["Hf", 0.3113, 0.4862, 0.6157], ["O", 0.3197, 0.253, 0.3498], ["O", 0.582, 0.3123, 0.3203], ["O", 0.0089, 0.6084, 0.5688], ["N", 0.0832, 0.9081, 0.5705], ["Hf", 0.0994, 0.2451, 0.284], ["N", 0.9764, 0.0732, 0.6854], ["O", 0.2557, 0.0932, 0.6828], ["O", 0.2024, 0.1865, 0.7694], ["N", 0.1174, 0.6563, 0.7593], ["O", 0.9827, 0.4874, 0.4745], ["O", 0.7365, 0.4789, 0.4357], ["O", 0.0398, 0.5392, 0.3623], ["O", 0.6779, 0.1081, 0.7882], ["O", 0.2523, 0.231, 0.5476], ["Y", 0.0237, 0.4722, 0.2686], ["O", 0.2342, 0.7221, 0.431], ["O", 0.5342, 0.2745, 0.6797], ["Y", 0.0546, 0.9639, 0.74], ["O", 0.3863, 0.1177, 0.2423], ["O", 0.0155, 0.0444, 0.3049], ["Hf", 0.2631, 0.6213, 0.3573], ["N", 0.2426, 0.3272, 0.672], ["N", 0.6518, 0.8926, 0.5727], ["H", 0.6091, 0.8258, 0.2258], ["H", 0.0678, 0.8201, 0.2082], ["H", 0.5834, 0.9967, 0.2374], ["H", 0.4685, 0.1127, 0.2369], ["H", 0.2326, 0.231, 0.8735], ["H", 0.9947, 0.21, 0.8634], ["H", 0.8646, 0.1787, 0.8255], ["H", 0.505, 0.3575, 0.8234]]}, "definitions": "The barrier for holes is the channel's valence edge less the insulator's, and that for electrons is the insulator's conduction edge less the channel's. By our own rule, the glass's valence edge passes over one filled level for every 20 anions, which in oxides usually puts it 0.2 to 0.7 eV under the highest, and with nitrogen can put it further. Its conduction edge passes over up to as many empty levels that are spread over fewer than ten atoms.", "run_times": ["r²SCAN and HSE06 on the channel in our DFT code, 2 runs (3 to 12 atoms): 24 to 45 s each on 16 vCPUs (AMD EPYC, Intel Xeon).", "melt, quench and vibrations of the glass with PET-MAD, 6 runs (104 atoms): 1,529 to 2,790 s each on 4 vCPUs (AMD EPYC).", "r²SCAN relaxation of the glass in our DFT code, 6 runs (104 atoms): 143 to 904 s each on 16 vCPUs (AMD EPYC, Intel Xeon).", "levels of the glass in our DFT code, once with HSE06 and twice with dielectric-dependent PBE0, 6 runs (104 atoms): 432 to 828 s each on 16 vCPUs (AMD EPYC, Intel Xeon).", "melt and quench of the film with PET-MAD, 16 runs (134 atoms): 1,832 to 3,941 s each on 4 vCPUs (AMD EPYC).", "relaxation of the sheet on the film with PET-MAD and D3, 16 runs (170 atoms): 437 to 946 s each on 4 vCPUs (AMD EPYC).", "r²SCAN+rVV10 relaxation of the stack in our DFT code, 16 runs (170 atoms): 100 to 447 s each on 16 vCPUs (AMD EPYC, Intel Xeon)."]}